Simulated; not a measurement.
{"formula": "In3(BF4)F2", "space_group": "Cmcm", "property": "electric field gradients and quadrupole couplings", "method": {"name": "r²SCAN+rVV10", "program": "dft", "known_error": "In our tests on 74 crystals, 83 quadrupole couplings of various elements lay typically 10% from the measured ones, and within 25% four times in five, though small ones can be far off."}, "notes": ["The gradients are for atoms at rest. Vzz is the tensor's principal value of largest size. A coupling is the size of eQVzz/h, for the isotope's tabulated quadrupole moment Q (Stone, IAEA, INDC(NDS)-0833, 2021). A site's number counts its element's sites in the structure's order.", "Spin–orbit coupling is left out, which can move the gradients at and beside In. In our tests it moved some heavy elements' by next to nothing, and Bi's in Bi₂Se₃ by over half.", "The remaining notes are on the crystal's structure and ground state.", "The gap of a halide in r²SCAN+rVV10 is typically 25 to 35% too narrow, by our tests."], "caution": "Some of these results are doubtful; see the notes after them.", "structure": {"cell": {"a": 8.634, "b": 15.409, "c": 5.598}, "sites": [["In", "4c", 0, 0.0933, 0.25], ["In", "8g", 0.2529, 0.8801, 0.25], ["B", "4c", 0, 0.6374, 0.25], ["F", "8e", 0.1577, 0, 0], ["F", "8f", 0, 0.4159, 0.5444], ["F", "8g", 0.1334, 0.688, 0.25]], "relaxed_in": "r²SCAN+rVV10", "starting_structure": "a calculated one from the Alexandria database"}, "values": {"sites": {"In1": {"Vzz_1e21_V_per_m2": -7.94, "asymmetry": 0.23, "Vzz_axis": "along b", "isotope": "115In", "quadrupole_coupling_size_MHz": 148, "highest_NQR_line_MHz": 24.6}, "In2": {"Vzz_1e21_V_per_m2": -5.64, "asymmetry": 0.87, "Vzz_axis": "at 35° to its shortest bond (to F)", "isotope": "115In", "quadrupole_coupling_size_MHz": 105, "highest_NQR_line_MHz": 16.4}, "B": {"Vzz_1e21_V_per_m2": -0.24, "asymmetry": 0.54, "isotope": "11B", "quadrupole_coupling_size_MHz": 0.232, "highest_NQR_line_MHz": 0.121}, "F1": {"Vzz_1e21_V_per_m2": 1.87, "asymmetry": 0.64}, "F2": {"Vzz_1e21_V_per_m2": 13.5, "asymmetry": 0.1}, "F3": {"Vzz_1e21_V_per_m2": 13.9, "asymmetry": 0.0}}}, "ground_state": {"method": "r²SCAN+rVV10", "program": "dft", "energy_above_hull_meV_per_atom": 74, "magnetic_order": "none"}, "notes_on_the_results": {"notes": ["By Löwdin's projections, In1's p orbital along the axis of Vzz holds 0.37 electrons, and the two across it 0.28 each on average; In2's p orbital along the axis of Vzz holds 0.25 electrons, and the two across it 0.21 each on average. These counts move charge from anions to cations, so they compare only between sites with like neighbours, and to about 0.03 electron. In our tests an imbalance of under 0.2 electron followed the gradient poorly.", "Where the asymmetry is near 1, Vzz's sign and axis say little."]}, "run_times": {"this_property": ["r²SCAN+rVV10 single point with electric field gradients (20 atoms, 120 k-points): 11 s on 16 vCPUs (AMD EPYC).", "r²SCAN+rVV10 single point (20 atoms, 120 k-points): 13 s on 16 vCPUs (AMD EPYC).", "Together these used 6.4 vCPU-minutes."]}}